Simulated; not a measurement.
{"material": "amorphous SiO₂/largely crystalline HfO₂ with an oxide layer of 75% Tl and 25% Lu", "family": "dipole layers between amorphous silica and largely crystalline hafnia", "design": {"dopant": "Tl", "codopant": "Lu", "share": 25}, "added_cations_1e14_per_cm2": {"Lu": 1.81, "Tl": 5.44}, "method": "Learned potentials made this structure. NEP89 quenched the two films, and PET-MAD relaxed them, and then, with every mass set to 25 u, melted the middle of the stack at 5000 K, held it at 3200 K for 4.5 ps, cooled it to 1400 K in 9 ps and then to 100 K, and relaxed it. r²SCAN at 500 eV (PAW, Γ point, dipole correction) then relaxed it for up to 12 steps, towards 0.12 eV/Å. Atoms tagged 0 stayed where the potentials put them, and those tagged 2 moved as one body. The undoped stacks' and crystalline oxides' values were calculated beforehand in the DFT code, with the same PAW files. A threshold shift is the vacuum step of a blank, which is the same stack with a layer of HfO₂, less this stack's.", "check_against_measurements": "This method missed its check: for six elements, differences between mean shifts were 0.32 V off, where 0.25 was allowed and predicting no change gives 0.44. That supports a large change's direction, and not its size. The other quantities are unchecked. No measured shift was compared for Lu. No measured shift was compared for Tl.", "limits": "There is no silicon channel, gate metal or fixed charge, and the layer was put at the interface by hand. The potentials have no explicit long-range electrostatics. PET-MAD's energies favour large dipoles more than r²SCAN's do, so it probably exaggerates differences between layers. The slab's free faces can set its gap. The melt's height is fixed by an assumed volume for each oxide, which the added thickness mostly repeats.", "note": "This is one small glass. Its step scatters from glass to glass by 0.6 to 1.2 V, depending on the layer, so only the mean of many is a prediction. A state's shares are as the DFT code divides it among the atoms, and another division would give other shares.", "zero_of_the_shifts": "The blank only adds HfO₂ to HfO₂, which should shift nothing, yet its vacuum step lies 0.26 ± 0.05 V from that of the stack with no layer, for an unknown cause. So the zero of these shifts is unsure by about that much, and those from the blank were mostly more negative than the measured ones.", "threshold_shift_of_all_cells_V": {"mean": -0.872, "standard_error": 0.071, "cells": 125, "mean_from_the_stack_with_no_layer": -0.607}, "r2SCAN": {"vacuum_step_hafnia_less_silica_eV": -0.999, "slab_gap_eV": 3.644, "highest_filled_state_shares": {"O": 0.65, "Si": 0.01, "Hf": 0.03, "Tl": 0.31, "Lu": 0.01}, "lowest_empty_state_shares": {"O": 0.37, "Si": 0.01, "Hf": 0.06, "Tl": 0.55, "Lu": 0.01}, "threshold_shift_V": -0.297, "largest_force_left_eV_per_angstrom": 0.068, "dopants": {"Lu": {"effective_coordination_number": 4.07, "oxygen_bond_angstrom": 2.117, "share_of_its_oxygens_on_Si": 0.62, "share_of_its_oxygens_on_Hf": 0.38}, "Tl": {"effective_coordination_number": 4.36, "oxygen_bond_angstrom": 2.727, "share_of_its_oxygens_on_Si": 0.58, "share_of_its_oxygens_on_Hf": 0.5}}, "Si_O_Si_bridges": 44, "oxygens_on_one_Si": 8, "O_O_bonds": 0}, "structure_from_the_learned_potentials": {"cell_angstrom": [10.5, 10.5, 29.0], "elements": "O O Si O O O O Si O O O Si O O O Si O Si Si O O O O O O O Si O Si Si O O O Si O O Si O Si O Si O O O O Si O O Si O Si O O O O Si O O Si O O Si Si O O Si Si O Si Si O O O O Hf O O O O O O O O O Hf Hf O Hf Hf O O Hf O Hf O O O Hf O Hf Hf O O O O O O Hf Hf O O O Hf Hf O O Hf O Hf O O Hf O O O Hf O O O O Hf Hf O Hf O O O Hf O O O O Hf Hf O O Tl Tl Lu Tl O Tl Tl Tl O O O Lu", "tags": "10001001100001100100101100100110101011111001100111110011100001001111001122121112221222121112211211212121222122111212121122221221111222112111212111111111111111", "positions_angstrom": [[6.395, 9.128, 9.813], [10.329, 9.98, 5.459], [3.38, 1.358, 6.162], [6.757, 5.049, 8.356], [0.645, 9.625, 10.044], [6.169, 8.656, 5.658], [4.841, 9.188, 7.841], [2.368, 2.007, 11.741], [4.709, 7.204, 12.695], [3.032, 5.545, 5.233], [8.821, 7.913, 5.535], [7.364, 7.682, 6.202], [7.902, 3.769, 6.387], [8.453, 7.982, 10.616], [2.921, 2.087, 10.224], [0.332, 0.782, 6.277], [10.494, 8.426, 7.567], [4.133, 2.091, 9.157], [10.331, 9.633, 8.656], [9.469, 2.91, 8.383], [8.379, 3.406, 13.389], [4.723, 3.605, 8.983], [5.234, 5.629, 10.564], [5.251, 0.948, 9.451], [10.488, 4.592, 6.679], [1.016, 7.548, 5.268], [10.295, 3.287, 9.736], [3.54, 8.05, 5.896], [9.413, 3.357, 6.822], [5.159, 5.756, 12.222], [8.371, 5.438, 15.15], [0.295, 0.471, 7.88], [9.868, 4.143, 11.065], [10.304, 8.426, 5.937], [1.2, 6.022, 11.852], [1.853, 0.997, 5.841], [0.21, 0.338, 11.089], [9.131, 8.004, 13.297], [4.58, 3.019, 13.343], [7.05, 3.747, 10.692], [0.544, 4.612, 12.169], [9.912, 2.078, 5.955], [6.963, 6.157, 5.898], [6.657, 5.294, 12.738], [0.932, 4.361, 9.124], [3.625, 4.202, 6.0], [1.872, 6.428, 7.399], [1.484, 0.655, 12.043], [7.764, 8.585, 9.235], [4.054, 9.47, 10.644], [5.97, 4.47, 9.662], [10.499, 1.764, 10.329], [3.558, 1.579, 7.769], [3.666, 2.724, 5.31], [6.061, 2.652, 12.77], [5.008, 9.816, 9.389], [3.634, 1.861, 12.71], [4.324, 0.111, 5.695], [2.386, 6.914, 5.915], [5.187, 4.408, 6.367], [7.48, 7.823, 7.801], [8.503, 8.835, 12.067], [4.714, 9.126, 6.239], [2.556, 3.998, 7.223], [9.446, 10.216, 11.872], [9.225, 4.202, 14.61], [7.165, 3.776, 12.365], [1.574, 3.342, 12.112], [6.7, 4.818, 6.744], [1.29, 4.928, 7.635], [0.02, 4.683, 13.721], [8.748, 9.822, 8.884], [6.401, 5.709, 23.702], [1.151, 8.463, 21.942], [2.723, 3.252, 18.37], [1.143, 5.735, 21.75], [2.92, 9.778, 20.12], [9.703, 3.34, 15.936], [6.734, 8.423, 15.967], [4.655, 8.465, 21.93], [4.654, 0.49, 21.745], [6.401, 0.459, 23.698], [10.137, 8.294, 16.294], [2.899, 5.71, 23.696], [9.904, 9.583, 22.239], [8.149, 1.746, 23.335], [2.824, 4.479, 20.113], [8.15, 6.995, 23.332], [1.315, 0.501, 19.614], [3.105, 1.746, 19.623], [4.979, 6.992, 17.721], [4.651, 1.748, 23.328], [4.65, 3.213, 21.939], [6.574, 3.268, 18.423], [6.465, 4.585, 20.082], [9.901, 8.148, 23.767], [1.02, 9.867, 18.037], [7.962, 0.57, 19.654], [6.399, 8.15, 23.754], [4.677, 5.938, 19.474], [4.651, 7.0, 23.323], [10.158, 7.187, 19.479], [6.399, 2.9, 23.763], [6.158, 1.75, 19.664], [1.147, 3.21, 21.939], [9.898, 5.706, 23.702], [8.157, 8.46, 21.941], [9.789, 8.719, 18.164], [9.896, 4.33, 22.232], [9.898, 2.898, 23.759], [6.391, 7.09, 19.746], [9.879, 4.595, 19.976], [8.126, 6.025, 19.56], [2.897, 4.331, 22.232], [0.775, 2.204, 18.586], [2.904, 8.149, 23.753], [4.617, 0.349, 19.622], [9.904, 0.457, 23.711], [9.865, 3.598, 18.003], [3.02, 1.873, 16.897], [2.898, 2.899, 23.759], [2.904, 9.582, 22.228], [8.156, 0.484, 21.754], [4.652, 5.735, 21.746], [8.054, 4.673, 18.012], [1.149, 1.746, 23.331], [2.905, 0.458, 23.696], [1.209, 4.699, 17.969], [4.902, 10.466, 14.497], [6.366, 9.738, 20.064], [4.706, 1.199, 16.06], [6.401, 4.331, 22.233], [8.147, 3.206, 21.939], [1.148, 6.997, 23.331], [4.946, 10.159, 17.727], [4.627, 4.197, 18.198], [8.148, 5.734, 21.75], [1.226, 5.887, 19.669], [6.261, 2.132, 16.815], [9.87, 10.142, 20.053], [1.146, 0.488, 21.75], [2.865, 6.934, 19.34], [6.407, 9.582, 22.228], [6.397, 8.44, 17.924], [4.519, 2.916, 14.917], [7.046, 9.375, 12.527], [2.663, 7.122, 10.174], [7.584, 0.336, 14.701], [5.002, 9.313, 12.653], [1.156, 7.668, 13.587], [4.208, 4.53, 12.791], [5.559, 5.5, 15.69], [2.863, 8.155, 17.022], [0.892, 0.769, 15.849], [8.163, 7.328, 17.935], [8.506, 2.244, 18.705], [8.114, 9.903, 18.052], [8.484, 7.489, 15.321]]}, "structure_after_r2SCAN": {"cell_angstrom": [10.5, 10.5, 29.0], "elements": "O O Si O O O O Si O O O Si O O O Si O Si Si O O O O O O O Si O Si Si O O O Si O O Si O Si O Si O O O O Si O O Si O Si O O O O Si O O Si O O Si Si O O Si Si O Si Si O O O O Hf O O O O O O O O O Hf Hf O Hf Hf O O Hf O Hf O O O Hf O Hf Hf O O O O O O Hf Hf O O O Hf Hf O O Hf O Hf O O Hf O O O Hf O O O O Hf Hf O Hf O O O Hf O O O O Hf Hf O O Tl Tl Lu Tl O Tl Tl Tl O O O Lu", "tags": "10001001100001100100101100100110101011111001100111110011100001001111001122121112221222121112211211212121222122111212121122221221111222112111212111111111111111", "positions_angstrom": [[6.405, 9.174, 9.809], [10.329, 9.98, 5.459], [3.38, 1.358, 6.162], [6.757, 5.049, 8.356], [0.64, 9.634, 10.042], [6.169, 8.656, 5.658], [4.841, 9.188, 7.841], [2.324, 2.02, 11.67], [4.727, 7.117, 12.653], [3.032, 5.545, 5.233], [8.821, 7.913, 5.535], [7.364, 7.682, 6.202], [7.902, 3.769, 6.387], [8.472, 7.951, 10.531], [2.844, 2.08, 10.142], [0.332, 0.782, 6.277], [10.494, 8.426, 7.567], [4.116, 2.097, 9.154], [10.331, 9.633, 8.656], [9.469, 2.91, 8.383], [8.436, 3.248, 13.18], [4.723, 3.605, 8.983], [5.282, 5.641, 10.502], [5.229, 0.956, 9.473], [10.488, 4.592, 6.679], [1.016, 7.548, 5.268], [10.289, 3.297, 9.726], [3.54, 8.05, 5.896], [9.413, 3.357, 6.822], [5.197, 5.692, 12.148], [8.287, 5.216, 14.979], [0.295, 0.471, 7.88], [9.851, 4.201, 11.009], [10.304, 8.426, 5.937], [1.214, 6.056, 11.799], [1.853, 0.997, 5.841], [0.171, 0.343, 11.08], [9.205, 7.847, 13.124], [4.564, 2.973, 13.236], [7.034, 3.65, 10.606], [0.542, 4.654, 12.1], [9.912, 2.078, 5.955], [6.963, 6.157, 5.898], [6.691, 5.202, 12.64], [0.944, 4.349, 9.114], [3.625, 4.202, 6.0], [1.872, 6.428, 7.399], [1.438, 0.683, 12.028], [7.76, 8.608, 9.209], [4.014, 9.421, 10.567], [5.977, 4.447, 9.632], [10.438, 1.772, 10.338], [3.558, 1.579, 7.769], [3.666, 2.724, 5.31], [6.056, 2.589, 12.725], [5.002, 9.825, 9.369], [3.622, 1.844, 12.576], [4.324, 0.111, 5.695], [2.386, 6.914, 5.915], [5.187, 4.408, 6.367], [7.48, 7.823, 7.801], [8.528, 8.764, 11.994], [4.714, 9.126, 6.239], [2.556, 3.998, 7.223], [9.426, 10.178, 11.852], [9.213, 4.048, 14.422], [7.17, 3.673, 12.263], [1.561, 3.373, 12.024], [6.7, 4.818, 6.744], [1.29, 4.928, 7.635], [0.003, 4.671, 13.638], [8.744, 9.846, 8.857], [6.331, 5.497, 23.328], [1.081, 8.251, 21.568], [2.644, 3.066, 18.012], [1.073, 5.523, 21.376], [2.855, 9.579, 19.746], [9.69, 3.106, 15.674], [6.644, 8.281, 15.658], [4.585, 8.253, 21.556], [4.583, 0.278, 21.371], [6.331, 0.247, 23.324], [10.093, 8.093, 15.961], [2.828, 5.498, 23.322], [9.834, 9.371, 21.865], [8.079, 1.534, 22.961], [2.758, 4.282, 19.748], [8.08, 6.783, 22.958], [1.258, 0.303, 19.252], [3.049, 1.556, 19.261], [4.894, 6.831, 17.411], [4.581, 1.536, 22.955], [4.58, 3.002, 21.566], [6.526, 3.072, 18.083], [6.39, 4.382, 19.726], [9.831, 7.936, 23.393], [0.95, 9.688, 17.674], [7.894, 0.371, 19.289], [6.329, 7.938, 23.38], [4.606, 5.732, 19.129], [4.581, 6.788, 22.95], [10.086, 6.978, 19.11], [6.329, 2.688, 23.389], [6.095, 1.546, 19.306], [1.077, 2.999, 21.565], [9.828, 5.494, 23.328], [8.087, 8.248, 21.568], [9.732, 8.537, 17.82], [9.826, 4.118, 21.858], [9.827, 2.686, 23.386], [6.328, 6.882, 19.413], [9.818, 4.4, 19.636], [8.06, 5.838, 19.205], [2.827, 4.119, 21.858], [0.713, 2.023, 18.285], [2.834, 7.937, 23.379], [4.541, 0.173, 19.279], [9.834, 0.245, 23.337], [9.813, 3.403, 17.72], [2.888, 1.66, 16.577], [2.828, 2.687, 23.385], [2.834, 9.37, 21.854], [8.086, 0.272, 21.38], [4.582, 5.523, 21.372], [7.996, 4.482, 17.683], [1.079, 1.534, 22.957], [2.835, 0.246, 23.322], [1.145, 4.514, 17.617], [4.786, 10.368, 14.283], [6.3, 9.526, 19.674], [4.622, 1.048, 15.806], [6.331, 4.119, 21.86], [8.077, 2.994, 21.565], [1.078, 6.785, 22.957], [4.854, 9.989, 17.387], [4.568, 3.993, 17.84], [8.078, 5.522, 21.376], [1.17, 5.704, 19.307], [6.263, 1.9, 16.495], [9.8, 9.922, 19.685], [1.076, 0.276, 21.376], [2.8, 6.746, 19.013], [6.337, 9.371, 21.854], [6.313, 8.271, 17.612], [4.429, 2.867, 14.803], [7.083, 9.237, 12.508], [2.696, 7.093, 10.135], [7.686, 0.224, 14.783], [5.028, 9.208, 12.53], [1.144, 7.846, 13.41], [4.22, 4.473, 12.655], [5.461, 5.367, 15.44], [2.794, 8.019, 16.667], [0.825, 0.637, 15.456], [8.08, 7.16, 17.588], [8.447, 2.057, 18.401], [8.066, 9.745, 17.665], [8.394, 7.277, 15.069]]}, "run_times": ["melt and quench of 2 cells with the learned potential PET-MAD, 64 runs (158 atoms): 1,978 to 5,809 s each on 4 vCPUs (AMD EPYC, Intel Xeon).", "r²SCAN relaxation, 126 runs (158 atoms): 113 to 1,008 s each on 16 vCPUs (AMD EPYC, Intel Xeon).", "HSE06 single point, 3 runs (158 atoms): 393 to 486 s each on 16 vCPUs (AMD EPYC)."]}